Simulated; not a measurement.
{"formula": "LaFeAs2", "space_group": "Pmma", "property": "Bader charges", "method": {"name": "r²SCAN, with Bader's analysis of the density", "program": "our DFT code", "known_error": "In our tests on over 100 crystals, our DFT code's and VASP's mean charges of an element differed by 0.01 e in the median, and by about 0.3 e at most, in perchlorates, where our DFT code's match a calculation with all the electrons."}, "notes": ["Sites are numbered by element in the order of the structure's list, and are given only where an element's atoms differ by 0.05 e or more.", "A Bader charge is not an oxidation state: in a salt it's usually smaller, and in an alloy it also counts how the atoms share the space.", "Our own script averages the atoms' charges, and gives any maximum of the density on a bond between two like atoms of a non-metal or metalloid to those atoms.", "Electrons between the atoms, as in an electride, count as an atom's unless the density has a maximum there.", "The remaining notes are on the crystal's structure and ground state.", "r²SCAN puts the magnetic metals Cr, Fe and Co too low in energy beside many of their compounds, so one that has been made can seem unstable, most of all where that element is among its competing phases.", "r²SCAN can give a metal moments that are too large, or that the real one lacks, and can choose the wrong order."], "caution": "The crystal's structure or ground state is in some doubt; see the notes after the results.", "structure": {"cell": {"a": 5.614, "b": 5.675, "c": 10.624}, "sites": [["La", "2e", 0.25, 0, 0.2664], ["La", "2f", 0.25, 0.5, 0.7209], ["Fe", "4g", 0, 0.2749, 0], ["As", "2e", 0.25, 0, 0.8688], ["As", "2f", 0.25, 0.5, 0.1545], ["As", "4h", 0, 0.2282, 0.5]], "relaxed_in": "r²SCAN", "starting_structure": "a guess, made by putting other elements into a known structure and scaling its cell"}, "values": {"mean_charges_e": {"La": 1.57, "Fe": 0.41, "As": -0.99}, "charges_of_unlike_sites_e": {"As1": -1.32, "As2": -1.29, "As3": -0.67}, "mean_basin_volumes_Å3": {"La": 21.7, "Fe": 13.3, "As": 24.8}}, "ground_state": {"method": "r²SCAN", "program": "our DFT code", "energy_above_hull_meV_per_atom": 40, "magnetic_order": "antiferromagnetic"}, "notes_on_the_results": {"notes": ["The remaining notes are on the crystal's structure and ground state.", "The crystal's relaxation began in space group P4/nmm with 8 atoms in the primitive cell, and didn't keep that symmetry.", "Against the structure on which the magnetic orders were first compared, the lowest one's relaxation strains the crystal by up to 2.0% and shifts atoms by up to 0.18 Å."]}, "run_times": {"this_property": ["Our DFT code, r²SCAN single point with Bader charges (32 atoms, 256 k-points, spin-polarised): 4.5 min on 16 vCPUs (AMD EPYC)."]}}